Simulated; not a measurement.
{"formula": "Sr2Ag5Ga3", "space_group": "P-4m2", "property": "Bader charges", "method": {"name": "r²SCAN, with Bader's analysis of the density", "program": "our DFT code", "known_error": "In our tests on over 100 crystals, our DFT code's and VASP's mean charges of an element differed by 0.01 e in the median, and by about 0.3 e at most, in perchlorates, where our DFT code's match a calculation with all the electrons."}, "notes": ["Sites are numbered by element in the order of the structure's list, and are given only where an element's atoms differ by 0.05 e or more.", "A Bader charge is not an oxidation state: in a salt it's usually smaller, and in an alloy it also counts how the atoms share the space.", "Our own script averages the atoms' charges, and gives any maximum of the density on a bond between two like atoms of a non-metal or metalloid to those atoms.", "Electrons between the atoms, as in an electride, count as an atom's unless the density has a maximum there."], "structure": {"cell": {"a": 4.378, "c": 11.539}, "sites": [["Sr", "2g", 0, 0.5, 0.2597], ["Ag", "1a", 0, 0, 0], ["Ag", "1b", 0.5, 0.5, 0], ["Ag", "1c", 0.5, 0.5, 0.5], ["Ag", "2g", 0, 0.5, 0.8514], ["Ga", "1d", 0, 0, 0.5], ["Ga", "2g", 0, 0.5, 0.6274]], "relaxed_in": "r²SCAN", "starting_structure": "a calculated one from the Alexandria database"}, "values": {"mean_charges_e": {"Sr": 1.41, "Ag": -0.41, "Ga": -0.25}, "charges_of_unlike_sites_e": {"Ag1": -0.24, "Ag2": -0.25, "Ag3": -0.53, "Ag4": -0.52, "Ga1": -0.2, "Ga2": -0.28}, "mean_basin_volumes_Å3": {"Sr": 19.8, "Ag": 23.7, "Ga": 21.0}}, "ground_state": {"method": "r²SCAN", "program": "our DFT code", "energy_above_hull_meV_per_atom": 35, "magnetic_order": "none"}, "run_times": {"this_property": ["Our DFT code, r²SCAN single point with Bader charges (10 atoms, 384 k-points): 37 s on 4 vCPUs (AMD EPYC)."]}}